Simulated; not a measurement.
{"formula": "C9H14O6", "space_group": "P2_1", "property": "spin–orbit splittings at the band edges", "method": {"name": "r²SCAN with spin–orbit coupling", "program": "dft", "known_error": "In our tests on 11 semiconductors with no atom heavier than tellurium, r²SCAN's split-off energies were typically 5% under the measured ones (in Carrier and Wei, arXiv:cond-mat/0403409), while its gaps are usually too narrow, and its spin splittings have had only one test against measurement (Sakano et al., arXiv:1205.3005)."}, "notes": ["The bands, and so the gap, were made self-consistent with spin–orbit coupling, with no atom moved.", "Coordinates of k are in the reciprocal axes of the conventional cell.", "The remaining notes are on the crystal's structure and ground state.", "In a crystal of molecules, the gap in r²SCAN+rVV10 was typically 35 to 45% narrower than by G₀W₀ in our tests."], "structure": {"cell": {"a": 8.691, "b": 5.028, "c": 10.39, "beta": 99.01}, "sites": [["C", "2a", 0.0365, 0, 0.3129], ["C", "2a", 0.0422, 0.2752, 0.3664], ["C", "2a", 0.177, 0.1087, 0.1215], ["C", "2a", 0.1764, 0.9452, 0.2453], ["C", "2a", 0.306, 0.1699, 0.4517], ["C", "2a", 0.3324, 0.0179, 0.3308], ["C", "2a", 0.3476, 0.1004, 0.1024], ["C", "2a", 0.3989, 0.5981, 0.7333], ["C", "2a", 0.4293, 0.1708, 0.2406], ["H", "2a", 0.0045, 0.1653, 0.9844], ["H", "2a", 0.0362, 0.8612, 0.3939], ["H", "2a", 0.073, 0.472, 0.7529], ["H", "2a", 0.1483, 0.3162, 0.1399], ["H", "2a", 0.177, 0.7346, 0.2197], ["H", "2a", 0.2252, 0.832, 0.76], ["H", "2a", 0.2781, 0.0349, 0.5269], ["H", "2a", 0.3558, 0.807, 0.9776], ["H", "2a", 0.3535, 0.6397, 0.6308], ["H", "2a", 0.3748, 0.2431, 0.0294], ["H", "2a", 0.3929, 0.8341, 0.364], ["H", "2a", 0.3829, 0.3857, 0.7511], ["H", "2a", 0.4067, 0.2889, 0.4914], ["H", "2a", 0.4271, 0.55, 0.1867], ["O", "2a", 0.069, 0.9277, 0.6441], ["O", "2a", 0.0703, 0.013, 0.0142], ["O", "2a", 0.1789, 0.3618, 0.4279], ["O", "2a", 0.3163, 0.7537, 0.8144], ["O", "2a", 0.3923, 0.8397, 0.0709], ["O", "2a", 0.4117, 0.4466, 0.2631]], "relaxed_in": "r²SCAN+rVV10", "starting_structure": "a measured one from the Crystallography Open Database"}, "values": {"r²SCAN_gap_without_the_coupling_eV": 4.69, "r²SCAN_gap_with_the_coupling_eV": 4.69, "valence_top_at": "Γ", "conduction_bottom_at": "near k = (0.42, 0.08, −0.08)", "valence_spin_splitting_meV": 0, "valence_spin_splitting_coefficient_α_eV_Å": "under 0.05", "conduction_spin_splitting_meV": 0, "conduction_spin_splitting_coefficient_α_eV_Å": "under 0.05"}, "ground_state": {"method": "r²SCAN+rVV10", "program": "dft", "energy_above_hull_meV_per_atom": 189, "magnetic_order": "none"}, "notes_on_the_results": {"notes": ["Without the coupling, neither edge is a threefold level that lies clear of the other bands, so no split-off energy is given.", "Spins at the valence edge: the band's two branches lie within 1 meV of each other. Near Γ they have no splitting that is linear in k, or one with a coefficient under 0.05 eV Å.", "Spins at the conduction edge: the band's two branches lie within 1 meV of each other. Near the zone-boundary point k = (0.5, 0, 0) they have no splitting that is linear in k, or one with a coefficient under 0.05 eV Å.", "The remaining notes are on the crystal's structure and ground state.", "Its volume ends 6% smaller than in the measured structure from which it began. The calculation leaves out thermal and zero-point expansion."]}, "run_times": {"this_property": ["r²SCAN single point, 2 runs (58 atoms): 8 s (24 k-points) and 15 s (90 k-points) on 16 vCPUs (AMD EPYC).", "r²SCAN single point with band energies, 2 runs (58 atoms, 24 k-points): 8 s (bands at 11 k-points) and 34 s (bands at 73 k-points) on 16 vCPUs.", "r²SCAN+SOC single point with band energies (58 atoms, 24 k-points, with a search for the band edges over many further k-points): 2.5 min on 16 vCPUs (Intel Xeon).", "Together these used 57 vCPU-minutes."]}}